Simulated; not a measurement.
{"material": "Pb(111) on Sr-ended SrVO₃(001) (cubic perovskite structure)", "family": "metal films on metallic oxides", "design": {"metal": "Pb(111)", "substrate": "SrVO3(001):Sr"}, "interface": "Pb(111) on Sr-ended SrVO₃(001) (cubic perovskite structure)", "metal_structure": "fcc", "model": "A clean film on a clean face, at 0 K. It is strained to a common cell with at least six of its atoms to a layer, and never to a smaller one or a multiple of that, even where the two lattices match, so it usually meets the face at many different sites. The work of adhesion is the work to part them, or twice the metal's surface energy if that is less. The contact angle follows from it by the Young–Dupré equation.", "method": "r²SCAN+rVV10 with PAW, in the DFT code. The learned potential PET-MAD searched for the face's reconstruction and the film's placing, and DFT relaxed the lowest that it found, with the ceramic's lower half held and the film's outer layers rigid. There is no dipole correction. Each material's crystal, the ceramic's surface energy and the metal's were calculated once beforehand, and aren't among this design's timed runs. The crystals are from the DFT code, and a surface energy whose method isn't given above is from the DFT code.", "check_against_measurements": {"summary": "No measurement of wetting was found for these crystals, so the values are unchecked. On insulating oxides and halides, the same method's changes were 0.73 J/m² off, against 0.84 for predicting none.", "properties": {}}, "known_limit": "The work to part is the strained film's, while the metal's surface energy is the unstrained one. The contact angle, the cap on the work of adhesion and any interface energy therefore mix the two, and may be biased where the strain changes the film's area by over 5%, as it does in this cell. The size of that bias wasn't calculated. There is no Hubbard U, and no spin unless the metal is a magnet, so the oxide's metal ions at the cut face may be poorly described.", "warnings": ["This face's ending names its highest atoms, or an ionic crystal's highest cation, which needn't make up its whole outer plane."], "work_of_adhesion_J_per_m2": 0.62, "work_to_part_J_per_m2": 0.62, "work_to_part_before_sides_relax_J_per_m2": 0.77, "work_to_part_by_PET_MAD_J_per_m2": 0.42, "given_back_as_sides_relax_J_per_m2": {"film": 0.04, "ceramic": 0.11}, "contact_angle_degrees": null, "metal_surface_energy_J_per_m2": 0.47, "ceramic_surface_energy_mean_of_both_faces_J_per_m2": 1.51, "first_layer_above_highest_ceramic_atom_angstrom": 3.38, "first_layer_to_nearest_ceramic_atom": {"Pb–Sr": {"least_angstrom": 3.62, "mean_angstrom": 3.77, "film_atoms": 15, "film_atoms_near_the_least": 15, "near_means_within_angstrom": 0.35}, "Pb–O": {"least_angstrom": 2.99, "mean_angstrom": 3.71, "film_atoms": 15, "film_atoms_near_the_least": 4, "near_means_within_angstrom": 0.35}, "Pb–V": {"least_angstrom": 4.83, "mean_angstrom": 5.43, "film_atoms": 15, "film_atoms_near_the_least": 4, "near_means_within_angstrom": 0.35}}, "in_the_top_angstrom_of_a_cell_of_the_bare_face": "1 O and 1 Sr", "area_angstrom2": 145.8, "film_principal_strains": [-0.0252, -0.062], "angle_as_laid_between_film_shortest_in_plane_bond_and_face_shortest_repeat_degrees": 4.4, "k_mesh": [2, 2, 1], "crystals": ["SrVO₃ is indexed in Pm-3m, with a = 3.818 Å, as DFT relaxed it. It started from the Crystallography Open Database's entry 1512117, which PET-MAD relaxed first."], "structure_relaxed_by_PET_MAD": {"cell_angstrom": [[3.818, 11.453, 0.0], [-11.453, 3.818, 0.0], [0.0, 0.0, 33.18]], "elements": ["Sr", "Sr", "Sr", "Sr", "Sr", "Sr", "Sr", "Sr", "Sr", "Sr", "O", "O", "O", "O", "O", "O", "O", "O", "O", "O", "V", "V", "V", "V", "V", "V", "V", "V", "V", "V", "O", "O", "O", "O", "O", "O", "O", "O", "O", "O", "O", "O", "O", "O", "O", "O", "O", "O", "O", "O", "Sr", "Sr", "Sr", "Sr", "Sr", "Sr", "Sr", "Sr", "Sr", "Sr", "O", "O", "O", "O", "O", "O", "O", "O", "O", "O", "V", "V", "V", "V", "V", "V", "V", "V", "V", "V", "O", "O", "O", "O", "O", "O", "O", "O", "O", "O", "O", "O", "O", "O", "O", "O", "O", "O", "O", "O", "Sr", "Sr", "Sr", "Sr", "Sr", "Sr", "Sr", "Sr", "Sr", "Sr", "O", "O", "O", "O", "O", "O", "O", "O", "O", "O", "V", "V", "V", "V", "V", "V", "V", "V", "V", "V", "O", "O", "O", "O", "O", "O", "O", "O", "O", "O", "O", "O", "O", "O", "O", "O", "O", "O", "O", "O", "Pb", "Pb", "Pb", "Pb", "Pb", "Pb", "Pb", "Pb", "Pb", "Pb", "Pb", "Pb", "Pb", "Pb", "Pb", "Pb", "Pb", "Pb", "Pb", "Pb", "Pb", "Pb", "Pb", "Pb", "Pb", "Pb", "Pb", "Pb", "Pb", "Pb", "Pb", "Pb", "Pb", "Pb", "Pb", "Pb", "Pb", "Pb", "Pb", "Pb", "Pb", "Pb", "Pb", "Pb", "Pb", "Pb", "Pb", "Pb", "Pb", "Pb", "Pb", "Pb", "Pb", "Pb", "Pb", "Pb", "Pb", "Pb", "Pb", "Pb"], "positions_angstrom": [[-7.612, 3.816, 14.965], [-7.614, 7.628, 14.964], [-7.63, 11.447, 14.983], [-3.83, 3.819, 14.984], [-3.831, 7.631, 14.989], [-3.813, 11.445, 15.0], [-7.651, 15.272, 14.98], [-0.002, 3.829, 14.995], [0.003, 7.644, 15.015], [0.001, 11.461, 15.001], [-5.724, 1.917, 15.014], [-5.724, 5.729, 15.005], [-5.716, 9.526, 15.016], [-1.906, 1.908, 15.014], [-1.899, 5.724, 15.019], [-1.904, 9.549, 15.023], [-5.725, 13.348, 15.053], [-9.552, 5.745, 15.035], [-9.556, 9.56, 15.027], [1.907, 9.557, 15.018], [-5.725, 1.904, 13.176], [-5.723, 5.728, 13.166], [-5.724, 9.549, 13.172], [-1.91, 1.913, 13.178], [-1.907, 5.73, 13.182], [-1.907, 9.543, 13.185], [-5.726, 13.364, 13.167], [-9.547, 5.729, 13.169], [-9.547, 9.546, 13.176], [1.906, 9.544, 13.18], [-3.819, 13.361, 13.152], [-7.637, 5.727, 13.144], [-7.634, 9.546, 13.15], [-3.817, 1.909, 13.144], [-3.814, 5.727, 13.145], [-3.813, 9.545, 13.147], [-7.632, 13.363, 13.155], [0.002, 1.911, 13.147], [0.002, 5.729, 13.148], [0.002, 9.544, 13.149], [-5.724, 3.818, 13.137], [-5.723, 7.636, 13.133], [-5.724, 11.454, 13.153], [-1.908, 3.82, 13.147], [-1.907, 7.637, 13.155], [-1.907, 11.454, 13.153], [-9.544, 3.818, 13.162], [-9.544, 7.639, 13.149], [1.909, 7.638, 13.149], [1.908, 11.455, 13.143], [-7.633, 3.816, 11.2], [-7.636, 7.637, 11.2], [-7.639, 11.454, 11.201], [-3.816, 3.817, 11.202], [-3.815, 7.637, 11.201], [-3.814, 11.451, 11.203], [-0.006, 0.001, 11.202], [-0.004, 3.82, 11.203], [-0.002, 7.637, 11.205], [0.0, 11.452, 11.204], [-5.728, 1.905, 11.234], [-5.726, 5.726, 11.231], [-5.725, 9.548, 11.234], [-1.907, 1.911, 11.234], [-1.906, 5.729, 11.236], [-1.907, 9.545, 11.236], [-5.727, 13.364, 11.242], [-9.546, 5.725, 11.238], [1.91, 5.729, 11.236], [1.912, 9.544, 11.235], [-5.727, 1.909, 9.314], [-5.727, 5.727, 9.314], [-5.727, 9.545, 9.314], [-1.909, 1.909, 9.314], [-1.909, 5.727, 9.314], [-1.909, 9.545, 9.314], [-5.727, 13.362, 9.314], [-9.545, 5.727, 9.314], [1.909, 5.727, 9.314], [1.909, 9.545, 9.314], [-3.818, 13.362, 9.314], [-7.636, 5.727, 9.314], [-7.636, 9.545, 9.314], [-3.818, 1.909, 9.314], [-3.818, 5.727, 9.314], [-3.818, 9.545, 9.314], [-7.636, 13.362, 9.314], [0.0, 1.909, 9.314], [0.0, 5.727, 9.314], [-0.0, 9.545, 9.314], [-5.727, 3.818, 9.314], [-5.727, 7.636, 9.314], [-5.727, 11.454, 9.314], [-1.909, 3.818, 9.314], [-1.909, 7.636, 9.314], [-1.909, 11.454, 9.314], [-9.545, 3.818, 9.314], [-9.545, 7.636, 9.314], [1.909, 7.636, 9.314], [1.909, 11.454, 9.314], [-7.633, 3.817, 7.322], [-7.633, 7.635, 7.322], [-7.633, 11.453, 7.322], [-3.815, 3.817, 7.322], [-3.815, 7.635, 7.322], [-3.815, 11.453, 7.322], [-11.451, 3.817, 7.322], [0.003, 3.817, 7.322], [0.003, 7.635, 7.322], [0.003, 11.453, 7.322], [-1.907, 13.36, 7.396], [-5.725, 5.724, 7.396], [-5.725, 9.542, 7.396], [-1.907, 1.906, 7.396], [-1.907, 5.724, 7.396], [-1.907, 9.542, 7.396], [-5.725, 13.36, 7.396], [-9.543, 5.724, 7.396], [-9.543, 9.542, 7.396], [1.91, 9.542, 7.396], [-5.725, 1.912, 5.61], [-5.725, 5.73, 5.61], [-5.725, 9.548, 5.61], [-1.907, 1.912, 5.61], [-1.907, 5.73, 5.61], [-1.907, 9.548, 5.61], [-5.725, 13.366, 5.61], [-9.542, 5.73, 5.61], [-9.542, 9.548, 5.61], [1.911, 9.548, 5.61], [-3.812, 13.365, 5.5], [-7.63, 5.73, 5.5], [-7.63, 9.548, 5.5], [-3.812, 1.912, 5.5], [-3.812, 5.73, 5.5], [-3.812, 9.548, 5.5], [-7.63, 13.365, 5.5], [0.006, 1.912, 5.5], [0.006, 5.73, 5.5], [0.006, 9.548, 5.5], [-5.715, 3.811, 5.5], [-5.715, 7.629, 5.5], [-5.715, 11.446, 5.5], [-1.897, 3.811, 5.5], [-1.897, 7.629, 5.5], [-1.897, 11.446, 5.5], [-9.533, 3.811, 5.5], [-9.533, 7.629, 5.5], [1.92, 7.629, 5.5], [1.92, 11.446, 5.5], [-5.452, 17.03, 17.894], [-5.664, 13.654, 17.864], [-2.099, 21.853, 18.425], [-2.371, 18.6, 18.863], [-8.176, 18.791, 18.889], [-8.4, 15.488, 18.813], [-8.738, 12.243, 18.449], [-5.196, 20.377, 18.105], [-10.984, 20.616, 18.426], [-11.232, 17.283, 18.456], [-11.539, 13.963, 18.62], [-7.934, 22.091, 18.846], [-2.617, 15.307, 18.778], [-14.315, 15.822, 18.737], [-10.712, 23.947, 18.523], [-5.237, 18.697, 20.981], [-5.486, 15.394, 20.891], [-5.723, 12.112, 21.19], [-2.234, 20.263, 21.806], [-8.0, 20.501, 21.816], [-8.196, 17.137, 21.81], [-8.49, 13.809, 21.724], [-4.981, 21.986, 21.204], [-10.877, 22.271, 21.349], [-11.076, 18.992, 21.341], [-11.296, 15.71, 21.415], [-7.75, 23.849, 21.674], [-13.97, 20.724, 21.813], [-14.177, 17.412, 21.748], [-14.42, 14.093, 21.594], [-4.205, 19.986, 24.819], [-4.46, 16.677, 24.819], [-4.714, 13.368, 24.819], [-4.968, 10.06, 24.819], [-7.005, 21.768, 24.819], [-7.259, 18.459, 24.819], [-7.514, 15.15, 24.819], [-7.768, 11.841, 24.819], [-9.804, 23.549, 24.819], [-10.059, 20.241, 24.819], [-10.314, 16.932, 24.819], [-10.568, 13.623, 24.819], [-12.859, 22.022, 24.819], [-13.113, 18.714, 24.819], [-13.368, 15.405, 24.819], [-6.411, 16.762, 27.68], [-6.665, 13.453, 27.68], [-3.102, 21.598, 27.68], [-3.357, 18.289, 27.68], [-9.211, 18.544, 27.68], [-9.465, 15.235, 27.68], [-9.72, 11.926, 27.68], [-6.156, 20.071, 27.68], [-12.01, 20.326, 27.68], [-12.265, 17.017, 27.68], [-12.519, 13.708, 27.68], [-8.956, 21.853, 27.68], [-3.611, 14.98, 27.68], [-15.319, 15.49, 27.68], [-11.756, 23.634, 27.68]]}, "structure_relaxed_by_DFT": {"cell_angstrom": [[3.818, 11.453, 0.0], [-11.453, 3.818, 0.0], [0.0, 0.0, 33.18]], "elements": ["Sr", "Sr", "Sr", "Sr", "Sr", "Sr", "Sr", "Sr", "Sr", "Sr", "O", "O", "O", "O", "O", "O", "O", "O", "O", "O", "V", "V", "V", "V", "V", "V", "V", "V", "V", "V", "O", "O", "O", "O", "O", "O", "O", "O", "O", "O", "O", "O", "O", "O", "O", "O", "O", "O", "O", "O", "Sr", "Sr", "Sr", "Sr", "Sr", "Sr", "Sr", "Sr", "Sr", "Sr", "O", "O", "O", "O", "O", "O", "O", "O", "O", "O", "V", "V", "V", "V", "V", "V", "V", "V", "V", "V", "O", "O", "O", "O", "O", "O", "O", "O", "O", "O", "O", "O", "O", "O", "O", "O", "O", "O", "O", "O", "Sr", "Sr", "Sr", "Sr", "Sr", "Sr", "Sr", "Sr", "Sr", "Sr", "O", "O", "O", "O", "O", "O", "O", "O", "O", "O", "V", "V", "V", "V", "V", "V", "V", "V", "V", "V", "O", "O", "O", "O", "O", "O", "O", "O", "O", "O", "O", "O", "O", "O", "O", "O", "O", "O", "O", "O", "Pb", "Pb", "Pb", "Pb", "Pb", "Pb", "Pb", "Pb", "Pb", "Pb", "Pb", "Pb", "Pb", "Pb", "Pb", "Pb", "Pb", "Pb", "Pb", "Pb", "Pb", "Pb", "Pb", "Pb", "Pb", "Pb", "Pb", "Pb", "Pb", "Pb", "Pb", "Pb", "Pb", "Pb", "Pb", "Pb", "Pb", "Pb", "Pb", "Pb", "Pb", "Pb", "Pb", "Pb", "Pb", "Pb", "Pb", "Pb", "Pb", "Pb", "Pb", "Pb", "Pb", "Pb", "Pb", "Pb", "Pb", "Pb", "Pb", "Pb"], "positions_angstrom": [[-7.626, 3.816, 14.96], [-7.626, 7.631, 14.953], [-7.636, 11.453, 14.955], [-3.821, 3.808, 14.944], [-3.823, 7.622, 14.966], [-3.821, 11.447, 14.973], [-7.64, 15.27, 14.958], [0.003, 3.82, 14.969], [0.006, 7.646, 14.975], [0.003, 11.458, 14.952], [-5.74, 1.908, 14.992], [-5.731, 5.722, 14.993], [-5.72, 9.527, 14.999], [-1.889, 1.907, 14.989], [-1.894, 5.727, 14.992], [-1.917, 9.545, 14.995], [-5.727, 13.352, 14.999], [-9.558, 5.735, 14.999], [-9.557, 9.563, 14.997], [1.917, 9.547, 14.993], [-5.731, 1.904, 13.165], [-5.726, 5.726, 13.163], [-5.724, 9.545, 13.163], [-1.904, 1.909, 13.164], [-1.904, 5.727, 13.169], [-1.911, 9.541, 13.17], [-5.725, 13.363, 13.152], [-9.545, 5.724, 13.152], [-9.546, 9.542, 13.163], [1.91, 9.542, 13.165], [-3.821, 13.36, 13.128], [-7.638, 5.724, 13.132], [-7.636, 9.544, 13.136], [-3.817, 1.907, 13.135], [-3.816, 5.725, 13.135], [-3.819, 9.543, 13.13], [-7.634, 13.362, 13.127], [0.003, 1.908, 13.121], [0.002, 5.726, 13.126], [0.0, 9.543, 13.136], [-5.728, 3.815, 13.127], [-5.727, 7.632, 13.127], [-5.726, 11.45, 13.134], [-1.906, 3.817, 13.13], [-1.908, 7.635, 13.134], [-1.911, 11.452, 13.132], [-9.543, 3.817, 13.135], [-9.544, 7.638, 13.134], [1.91, 7.638, 13.127], [1.911, 11.453, 13.128], [-7.632, 3.817, 11.203], [-7.634, 7.637, 11.204], [-7.638, 11.452, 11.205], [-3.816, 3.817, 11.206], [-3.816, 7.634, 11.206], [-3.815, 11.45, 11.205], [-0.004, -0.001, 11.203], [-0.002, 3.82, 11.205], [-0.001, 7.637, 11.207], [-0.0, 11.452, 11.206], [-5.727, 1.907, 11.229], [-5.727, 5.725, 11.229], [-5.728, 9.544, 11.229], [-1.91, 1.909, 11.227], [-1.909, 5.727, 11.229], [-1.908, 9.544, 11.23], [-5.726, 13.361, 11.228], [-9.542, 5.727, 11.228], [1.911, 5.727, 11.228], [1.908, 9.545, 11.228], [-5.727, 1.909, 9.314], [-5.727, 5.727, 9.314], [-5.727, 9.545, 9.314], [-1.909, 1.909, 9.314], [-1.909, 5.727, 9.314], [-1.909, 9.545, 9.314], [-5.727, 13.362, 9.314], [-9.545, 5.727, 9.314], [1.909, 5.727, 9.314], [1.909, 9.545, 9.314], [-3.818, 13.362, 9.314], [-7.636, 5.727, 9.314], [-7.636, 9.545, 9.314], [-3.818, 1.909, 9.314], [-3.818, 5.727, 9.314], [-3.818, 9.545, 9.314], [-7.636, 13.362, 9.314], [0.0, 1.909, 9.314], [0.0, 5.727, 9.314], [0.0, 9.545, 9.314], [-5.727, 3.818, 9.314], [-5.727, 7.636, 9.314], [-5.727, 11.454, 9.314], [-1.909, 3.818, 9.314], [-1.909, 7.636, 9.314], [-1.909, 11.454, 9.314], [-9.545, 3.818, 9.314], [-9.545, 7.636, 9.314], [1.909, 7.636, 9.314], [1.909, 11.454, 9.314], [-7.633, 3.817, 7.322], [-7.633, 7.635, 7.322], [-7.633, 11.453, 7.322], [-3.815, 3.817, 7.322], [-3.815, 7.635, 7.322], [-3.815, 11.453, 7.322], [-11.451, 3.817, 7.322], [0.003, 3.817, 7.322], [0.003, 7.635, 7.322], [0.003, 11.453, 7.322], [-1.907, 13.36, 7.396], [-5.725, 5.724, 7.396], [-5.725, 9.542, 7.396], [-1.907, 1.906, 7.396], [-1.907, 5.724, 7.396], [-1.907, 9.542, 7.396], [-5.725, 13.36, 7.396], [-9.543, 5.724, 7.396], [-9.543, 9.542, 7.396], [1.91, 9.542, 7.396], [-5.725, 1.912, 5.61], [-5.725, 5.73, 5.61], [-5.725, 9.548, 5.61], [-1.907, 1.912, 5.61], [-1.907, 5.73, 5.61], [-1.907, 9.548, 5.61], [-5.725, 13.366, 5.61], [-9.542, 5.73, 5.61], [-9.542, 9.548, 5.61], [1.911, 9.548, 5.61], [-3.812, 13.365, 5.5], [-7.63, 5.73, 5.5], [-7.63, 9.548, 5.5], [-3.812, 1.912, 5.5], [-3.812, 5.73, 5.5], [-3.812, 9.548, 5.5], [-7.63, 13.365, 5.5], [0.006, 1.912, 5.5], [0.006, 5.73, 5.5], [0.006, 9.548, 5.5], [-5.715, 3.811, 5.5], [-5.715, 7.629, 5.5], [-5.715, 11.446, 5.5], [-1.897, 3.811, 5.5], [-1.897, 7.629, 5.5], [-1.897, 11.446, 5.5], [-9.533, 3.811, 5.5], [-9.533, 7.629, 5.5], [1.92, 7.629, 5.5], [1.92, 11.446, 5.5], [-5.541, 16.929, 17.97], [-5.753, 13.599, 17.994], [-2.229, 21.726, 18.222], [-2.519, 18.412, 18.526], [-8.343, 18.658, 18.64], [-8.548, 15.349, 18.639], [-8.826, 12.083, 18.469], [-5.307, 20.249, 18.139], [-11.124, 20.515, 18.251], [-11.374, 17.189, 18.2], [-11.654, 13.857, 18.323], [-8.109, 21.978, 18.548], [-2.718, 15.119, 18.632], [-14.411, 15.651, 18.624], [-10.864, 23.811, 18.463], [-5.21, 18.533, 20.886], [-5.475, 15.254, 20.855], [-5.697, 11.976, 20.952], [-2.125, 20.135, 21.284], [-7.977, 20.361, 21.464], [-8.233, 17.051, 21.515], [-8.478, 13.712, 21.46], [-4.945, 21.823, 21.169], [-10.806, 22.066, 21.149], [-11.086, 18.794, 21.02], [-11.299, 15.53, 21.057], [-7.712, 23.692, 21.252], [-13.887, 20.631, 21.492], [-14.137, 17.301, 21.518], [-14.357, 13.956, 21.412], [-4.172, 20.178, 24.388], [-4.427, 16.869, 24.388], [-4.681, 13.56, 24.388], [-4.936, 10.252, 24.388], [-6.972, 21.96, 24.388], [-7.227, 18.651, 24.388], [-7.481, 15.342, 24.388], [-7.736, 12.033, 24.388], [-9.772, 23.741, 24.388], [-10.026, 20.433, 24.388], [-10.281, 17.124, 24.388], [-10.535, 13.815, 24.388], [-12.826, 22.214, 24.388], [-13.081, 18.906, 24.388], [-13.335, 15.597, 24.388], [-6.378, 16.954, 27.248], [-6.633, 13.645, 27.248], [-3.07, 21.79, 27.248], [-3.324, 18.481, 27.248], [-9.178, 18.736, 27.248], [-9.432, 15.427, 27.248], [-9.687, 12.118, 27.248], [-6.124, 20.263, 27.248], [-11.978, 20.518, 27.248], [-12.232, 17.209, 27.248], [-12.487, 13.9, 27.248], [-8.924, 22.045, 27.248], [-3.578, 15.172, 27.248], [-15.286, 15.682, 27.248], [-11.723, 23.826, 27.248]]}, "notes_on_the_results": {"why_null": "Values of contact_angle_degrees that aren't known to be sound are left out."}, "run_times": ["search of a film's placings with PET-MAD (210 atoms): 221 s on 16 vCPUs (AMD EPYC).", "r²SCAN+rVV10 relaxation of a slab, 5 runs (60 to 210 atoms): 61 to 1,069 s each on 16 vCPUs (AMD EPYC, Intel Xeon).", "r²SCAN+rVV10 relaxation of a joined cell (210 atoms): 295 s on 32 vCPUs (Intel Xeon).", "r²SCAN+rVV10 relaxation of a bare slab, 2 runs (150 atoms): 211 to 324 s each on 16 vCPUs (AMD EPYC).", "r²SCAN+rVV10 relaxation of a bare film in the DFT code, 2 runs (60 atoms): 75 to 90 s each on 16 vCPUs (AMD EPYC)."]}